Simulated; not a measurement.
{"formula": "Y3Ag3Bi4", "space_group": "I-43d", "property": "orbital make-up of the electronic states", "method": {"name": "r²SCAN+rVV10, with Löwdin's projections of the states", "program": "our DFT code", "known_error": "In our tests on 61 crystals, our DFT code and VASP agreed within 0.05 eV on a centre and 1 point on a share nine times in ten, but another choice of orbitals often changes a share by 10 to 60% of itself, and typically moves a centre by 0.1 eV, or by 0.3 for an early metal's d and 0.7 for a metal's p."}, "notes": ["Our DFT code projects the states on free atoms' orbitals, made orthogonal by Löwdin's method, and our own script averages over energy, so counts and shares are approximate.", "A shell's centre is the mean energy of the middle 80% of its filled states, over all its element's atoms, and its marks are the means around their 10% and 90% points. Its count includes its share of the bonds, so a formally empty shell has one too.", "Energies are from the valence-band top, and states are counted down to −12 eV, or −17 for Y 4d, Bi 6s and Bi 6p. A shell may have gaps between its marks, so its centre is a mean and needn't be a level. Weight in a distant band can pull a mark far out, and the centre too.", "The shares of the highest filled and the lowest empty state are means over any states that are degenerate with them. Those within 0.3 eV can differ, since a flatter band nearby can outweigh that state.", "The rest of the states lies in shells that aren't named, such as most elements' outer s, or in no orbital, as between the atoms. Most metals' empty p shells aren't projected on, so their neighbours' counts and shares take in part of that weight.", "The d shell of Y is wide enough to take in part of the neighbours' states, so its weight in the filled states can be too high.", "These states are calculated without spin–orbit coupling, which would split Bi 6p.", "The remaining notes are on the crystal's structure and ground state.", "With spin–orbit coupling a gap in r²SCAN+rVV10 is usually too narrow, so it needn't be nearer the real one than the gap without."], "caution": "The crystal's structure or ground state is in some doubt; see the notes after the results.", "structure": {"cell": {"a": 10.082}, "sites": [["Y", "12a", 0.375, 0, 0.25], ["Ag", "12b", 0.875, 0, 0.25], ["Bi", "16c", 0.0877, 0.0877, 0.0877]], "relaxed_in": "r²SCAN+rVV10", "starting_structure": "a calculated one from the Alexandria database"}, "values": {"filled_shells": {"Y 4d": {"electrons_per_atom": 2.0, "centre_eV": -2.18, "lower_mark_eV": null, "upper_mark_eV": -0.4}, "Ag 4d": {"electrons_per_atom": 9.7, "centre_eV": -5.47, "lower_mark_eV": -5.9, "upper_mark_eV": -4.6}, "Bi 6s": {"electrons_per_atom": 1.7, "centre_eV": -10.93, "lower_mark_eV": -11.7, "upper_mark_eV": -6.5}, "Bi 6p": {"electrons_per_atom": 3.8, "centre_eV": -2.46, "lower_mark_eV": -5.5, "upper_mark_eV": -0.5}}, "shares_within_0.3_eV_of_the_valence_band_top_percent": {"Bi 6p": 57, "Y 4d": 30, "Ag 4d": 3, "Bi 6s": 1, "the rest": 8}, "shares_within_0.3_eV_of_the_conduction_band_bottom_percent": {"Y 4d": 59, "Bi 6p": 15, "Bi 6s": 4, "Ag 4d": 4, "the rest": 18}, "shares_of_the_highest_filled_state_percent": {"Bi 6p": 57, "Y 4d": 34, "Ag 4d": 2, "the rest": 6}, "shares_of_the_lowest_empty_state_percent": {"Y 4d": 67, "Bi 6p": 15, "Ag 4d": 5, "the rest": 13}}, "ground_state": {"method": "r²SCAN+rVV10", "program": "our DFT code", "energy_above_hull_meV_per_atom": 123, "magnetic_order": "none"}, "notes_on_the_results": {"notes": ["Part of Y 4d lies far down, among the s bands, which pull its lower mark down to −7.6 eV, so that isn't given as a value.", "The remaining notes are on the crystal's structure and ground state.", "The ground state's band edges weren't searched for again with spin–orbit coupling, so its gap with that may be too wide.", "At its size, the gap in r²SCAN+rVV10 is typically 20 to 40% too narrow, by our tests, and can be under half the real one."]}, "run_times": {"this_property": ["Our DFT code, r²SCAN+rVV10 single point with density of states (20 atoms, 4×4×4 k-mesh, 8×8×8 k-mesh for the density of states): 82 s on 16 vCPUs (Intel Xeon)."]}}